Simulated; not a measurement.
{"material": "amorphous B₆₃Ca₃₇ oxide", "nominal_atomic_percent": {"B": 27.21, "Ca": 15.98, "O": 56.8}, "how_its_cells_were_made": "The learned potential PET-MAD-S 1.6 cooled 6 melts of about 100 atoms (starting temperature 2400 to 2800 K) at 65 to 77 K/ps, with its pressure corrected to DFT's, to 45% of their starting temperature, and then to 300 K in a few ps. VASP, in r²SCAN+rVV10 without spin, then relaxed each glass's atoms and volume at 0 K. Springs kept the hot anions from pairing. So fast a quench leaves more disorder than a real glass has, and the composition may really crystallise or unmix.", "caution": "Some of these results are doubtful; see the notes after them.", "cells": 6, "density": {"method": "The volume that VASP's r²SCAN+rVV10 gave after the learned potential's quench.", "known_error": "It was 4% from the measured density (root mean square) in 45 oxide glasses and dense films.", "g_per_cm3": 2.6}, "thermal_conductivity": {"method": "Calculated by the harmonic theory of Allen and Feldman, in r²SCAN+rVV10 without spin, by our plane-wave PAW DFT code. That relaxed each cell's atoms again at its volume, to 0.003 eV/Å, and found its force constants by perturbation theory, at 500 eV and Γ. They were interpolated to 4×4×4 wavevectors, with the long-ranged forces of the Born charges. A mode's diffusivity sums its couplings to the others by the heat flux, and we gave that sum's delta function a Gaussian's standard deviation of 1.5 meV, which is four spacings of the lower half of the modes. The modes have Bose–Einstein statistics, and the structure is frozen at every temperature. Anharmonicity, the long free paths of sound waves, any electrons' heat and a film's interfaces are left out.", "known_error": "It usually reads low, and it failed its check on films. For about 55 bulk oxide glasses at room temperature, it gave a median 0.8 of the measured value, and 0.65 to 1.1 for eight in ten. About a quarter of those were measured as diffusivities, which we multiplied by our own heat capacities. For 19 oxide and nitride films the median was 0.8 too, but that range was 0.5 to 1.6, and it predicted the changes between one laboratory's films no better than assuming none. In–Zn and In–Ga–Zn oxides read 0.45 to 0.75, and no oxide of Hf or Zr could be checked. Other temperatures are nearly unchecked, and the cold values can be much lower still, as Si₃N₄'s was at 100 K.", "numerical_tests": "In tests on three to fourteen oxide cells each, other k-points, a higher cutoff or HSE06 moved the value at 300 K by under 2%. Twice the atoms moved Al₂O₃'s by 2%, and SiO₂'s by −1 ± 8%. VASP's force constants, with our own sum, agreed within 3% in two cells.", "cautions": ["Some of these results are doubtful; see the notes after them."], "at_300_k_w_per_m_k": 0.708, "its_standard_error_over_the_cells": 0.01, "by_cell_at_300_k_w_per_m_k": {"1": 0.714, "2": 0.721, "3": 0.691, "4": 0.718, "5": 0.737, "6": 0.665}, "thermal_diffusivity_at_300_k_mm2_per_s": 0.335, "by_temperature_w_per_m_k": {"100 K": 0.427, "150 K": 0.551, "200 K": 0.624, "250 K": 0.672, "300 K": 0.708, "400 K": 0.758, "500 K": 0.792, "600 K": 0.817}, "notes_on_the_results": {"cautions": ["In cells 1, 3 and 6, some interpolated modes away from Γ are imaginary, and are left out."]}}, "minimum_thermal_conductivity": {"method": "Cahill and Pohl's formula, for comparison, with the speeds of sound from Voigt's averages of VASP's r²SCAN+rVV10 elastic constants. For those a learned potential proposed how the ions follow a strain.", "known_error": "For about 75 oxides and nitrides, the value at 300 K was a median 1.0 times the measured one, and 0.7 to 1.6 for eight in ten. Such cells' Young's moduli average about a fifth under the measured ones, so the speeds are probably a tenth low.", "longitudinal_and_transverse_speeds_km_per_s": [5.69, 2.9], "at_300_k_w_per_m_k": 1.1, "at_high_temperature_w_per_m_k": 1.2}, "thermodynamics": {"method": "Our harmonic sums over the same r²SCAN+rVV10 modes of our DFT code, at constant volume.", "known_error": "They weren't checked against measurements. They leave out anharmonicity, expansion, the glass transition and the configurational entropy.", "heat_capacity_j_per_g_k": {"100 K": 0.332, "150 K": 0.493, "200 K": 0.62, "250 K": 0.725, "300 K": 0.812, "400 K": 0.948, "500 K": 1.05, "600 K": 1.11}, "vibrational_entropy_at_300_k_j_per_k_and_mole_of_atoms": 15.4, "zero_point_energy_mev_per_atom": 106.0}, "vibrations": {"method": "Our sums over the same harmonic r²SCAN+rVV10 modes and Allen–Feldman diffusivities of our DFT code, with the cells pooled. A participation ratio is 1 where all atoms share a mode's energy equally.", "known_error": "They weren't checked against measurements. In four cells of various glasses, VASP's wavenumbers agreed within about 5 cm⁻¹ (root mean square). So small a cell describes the lowest band poorly, and overstates a localised mode's participation ratio.", "columns": ["per cent of the modes", "their mean diffusivity in mm²/s", "per cent of the conductivity at 300 K", "their mean participation ratio at Γ", "per cent of the infrared intensity at Γ, by the Born charges of every cell"], "by_wavenumber_per_cm": {"0 to 100": [6.3, 0.739, 22.8, 0.35, 0.6], "100 to 200": [15.7, 0.49, 36.7, 0.37, 2.4], "200 to 300": [14.8, 0.345, 22.6, 0.33, 6.3], "300 to 400": [9.8, 0.242, 9.5, 0.28, 5.1], "400 to 500": [6.2, 0.096, 2.0, 0.2, 1.8], "500 to 600": [6.4, 0.102, 1.9, 0.23, 2.0], "600 to 700": [7.8, 0.091, 1.7, 0.22, 3.9], "700 to 800": [7.1, 0.074, 1.0, 0.16, 3.8], "800 to 900": [3.4, 0.07, 0.3, 0.16, 4.1], "900 to 1000": [3.3, 0.064, 0.2, 0.14, 5.1], "1000 to 1100": [3.2, 0.081, 0.2, 0.13, 9.1], "1100 to 1200": [3.0, 0.152, 0.3, 0.12, 13.0], "1200 to 1300": [4.0, 0.133, 0.2, 0.11, 10.7], "1300 to 1400": [3.1, 0.12, 0.1, 0.09, 13.2], "1400 to 1500": [4.5, 0.223, 0.2, 0.1, 15.3], "1500 to 1600": [1.3, 0.255, 0.1, 0.08, 3.2], "1900 to 2000": [0.1, 0.026, 0.0, 0.02, 0.5]}}, "dielectric_response": {"method": "Perturbation theory in r²SCAN+rVV10 by our DFT code, on a shifted 2×2×2 mesh, with the ions' part from the harmonic modes at Γ. One soft mode can dominate that part in a cell, so these are medians over every cell.", "known_error": "These weren't themselves checked against measurements. In 356 oxide cells both constants were a median 2% above those of a method in VASP, whose static constant erred by about 25% against measured oxides. That one was 1.6 to 1.8 times too high for five of nine films with much La or Zr, and only 0.4 to 0.6 of the four highest measured constants, those of Nb₂O₅, SrTa₂O₆, LaLuO₃ and a bismuth borate.", "electronic_dielectric_constant": 2.64, "static_dielectric_constant": 8.09, "mean_born_charges_e": {"B": 2.13, "Ca": 2.38, "O": -1.68}}, "notes_on_the_results": {"caution": ["In these cells, as last relaxed in r²SCAN+rVV10 by our DFT code, boron has only two neighbours within 2 Å at 2 of 164 sites. The learned potential's fast quench often leaves such atoms, which a real glass needn't have. In r²SCAN+rVV10, cells with them typically have a harmonic mode at 1,800 to 2,100 cm⁻¹, which cells without them lack."]}, "run_times": ["r²SCAN+rVV10 relaxation, perturbation theory with a field and Allen–Feldman sums in our DFT code, 6 runs (97 to 102 atoms): 280 to 436 s each on 16 vCPUs (AMD EPYC)."]}